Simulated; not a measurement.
{"formula": "RhPTe", "space_group": "P2_13", "property": "refractive index and optical absorption", "method": {"name": "r²SCAN by independent particles, moved to HSE06's gap, without excitons, local fields, phonons or spin–orbit coupling", "program": "dft", "known_error": "In our tests on 54 crystals with direct gaps over 1.2 eV, it missed the refractive index measured below the gap by 3% on average, while Abbe numbers were about a quarter too high, and absorption near the edge was often only half the measured."}, "notes": ["If p, d or f levels of Te form a band edge, spin–orbit coupling mixes them, which can brighten a weak or forbidden transition, though not one that parity forbids.", "The onsets share the error of HSE06's gap. In our tests on 13 compounds of Ru, Rh or Os without moments, to which it gave under 2.3 eV, HSE06's gap was always wider than the measured one, by 0.35 eV on average.", "Coordinates of k are in the reciprocal axes of the conventional cell."], "caution": "Some of these results are doubtful; see the notes after them.", "values": {"refractive_index_at_long_wavelengths": 4.26, "electronic_permittivity": 18.1, "refractive_index_at_589_nm": 6.1, "abbe_number": null, "onset_of_direct_absorption_at_1_per_μm_eV": 1.69, "onset_above_band_gap_eV": 0.43, "onset_of_direct_absorption_at_10_per_μm_eV": 2.03, "direct_absorption_at_589_nm_per_μm": 14, "efficiency_of_an_ideal_solar_cell_0.5_μm_thick_by_direct_absorption_percent": 19.9}, "structure": {"cell": {"a": 6.065}, "sites": [["Rh", "4a", 0.0192, 0.0192, 0.0192], ["P", "4a", 0.6185, 0.6185, 0.6185], ["Te", "4a", 0.3796, 0.3796, 0.3796]], "relaxed_in": "r²SCAN", "starting_structure": "a calculated one from the Alexandria database"}, "ground_state": {"method": "r²SCAN", "program": "dft", "energy_above_hull_meV_per_atom": 27, "magnetic_order": "none"}, "notes_on_the_results": {"notes": ["Every transition is moved up by 0.39 eV, which makes the least direct gap 1.68 eV, as in HSE06. The band gap in HSE06 is 1.26 eV, and without phonons nothing is absorbed between the two.", "The transition across r²SCAN's least direct gap, at a point near k = (0.31, 0.28, 0), is weak: its Kane energy 2|p|²/m is 0.10 eV, as a mean over polarisations. The first transition at that point whose mean Kane energy is 1 eV or more lies 0.83 eV higher.", "Up to 9 eV, the mean ε₂, smoothed by 0.1 eV, has peaks of 30 at 2.8 eV and 6.5 at 7.8 eV.", "Light of 589 nm lies above the direct gap, so the index there is the real part of a complex one, which we haven't tested and which can change fast with the wavelength. The index rises by 0.1586 from 656 to 486 nm, for an Abbe number of 32.4, which doesn't count, since the crystal absorbs at or near those wavelengths.", "Sunlight (AM1.5G) offers 37.3 mA/cm² above the band gap of 1.26 eV, of which a film 500 nm thick on a mirror, with no reflection at its front, absorbs 22.8 by direct transitions. With only the radiative loss of a perfect absorber with that gap, a film's efficiency would be 19.9%. With so indirect a gap a real film also absorbs with a phonon's help, as silicon does, and could be far more efficient.", "Spin–orbit coupling, which is left out, narrows the least direct gap by 0.10 eV, and may move the onsets by as much.", "The remaining notes are on the crystal's structure and ground state.", "The crystal lies 27 meV per atom above another structure of this formula, one from Alexandria in space group Pbca.", "Without spin–orbit coupling, a narrow gap in r²SCAN of a compound of Sb, Te, Hg or Tl can be too wide as well as too narrow."]}, "run_times": {"this_property": ["HSE06 single point with band energies (12 atoms, 5×5×5 k-mesh, bands at 6 k-points): 46 s on 16 vCPUs (AMD EPYC).", "HSE06 single point (12 atoms, 5×5×5 k-mesh): 26 s on 16 vCPUs (AMD EPYC).", "r²SCAN single point with independent-particle optics (12 atoms, 128 k-points, 141 bands, k·p interpolation between the k-points): 39 s on 4 vCPUs (AMD EPYC).", "r²SCAN single point with independent-particle optics (12 atoms, 128 k-points, 1 k-point for the optics, 37 empty bands): 18 s on 4 vCPUs (AMD EPYC).", "Together these used 23 vCPU-minutes."]}}